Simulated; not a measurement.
{"formula": "Na2TiO2S", "space_group": "C2/c", "property": "electric field gradients and quadrupole couplings", "method": {"name": "r²SCAN", "program": "dft", "known_error": "In our tests on 74 crystals, 83 quadrupole couplings of various elements lay typically 10% from the measured ones, and within 25% four times in five, though small ones can be far off."}, "notes": ["The gradients are for atoms at rest. Vzz is the tensor's principal value of largest size. A coupling is the size of eQVzz/h, for the isotope's tabulated quadrupole moment Q (Stone, IAEA, INDC(NDS)-0833, 2021). A site's number counts its element's sites in the structure's order.", "The remaining notes are on the crystal's structure and ground state.", "In a wide-gap oxide of Ti, V, Nb, Ta, Mo or W, the gap in r²SCAN is typically 0 to 15% below the measured edge of absorption, by our tests."], "caution": "Some of these results are doubtful; see the notes after them.", "structure": {"cell": {"a": 5.745, "b": 13.24, "c": 5.394, "beta": 92.52}, "sites": [["Na", "4e", 0, 0.0674, 0.25], ["Na", "4e", 0, 0.7526, 0.25], ["Ti", "4e", 0, 0.4563, 0.25], ["O", "8f", 0.2135, 0.4915, 0.9953], ["S", "4e", 0, 0.282, 0.25]], "relaxed_in": "r²SCAN", "starting_structure": "a calculated one, made by putting other elements into a structure from the Materials Project or the Crystallography Open Database and relaxing it with the learned potential PET-OMat"}, "values": {"sites": {"Na1": {"Vzz_1e21_V_per_m2": -0.98, "asymmetry": 0.85, "Vzz_axis": "at 29° to its shortest bond (to O)", "isotope": "23Na", "quadrupole_coupling_size_MHz": 2.46, "highest_NQR_line_MHz": 1.37}, "Na2": {"Vzz_1e21_V_per_m2": 2.05, "asymmetry": 0.47, "Vzz_axis": "along b", "isotope": "23Na", "quadrupole_coupling_size_MHz": 5.15, "highest_NQR_line_MHz": 2.67}, "Ti": {"Vzz_1e21_V_per_m2": 6.12, "asymmetry": 0.29, "isotope": "49Ti", "quadrupole_coupling_size_MHz": 36.6, "highest_NQR_line_MHz": 7.77}, "O": {"Vzz_1e21_V_per_m2": 0.84, "asymmetry": 0.88, "isotope": "17O", "quadrupole_coupling_size_MHz": 0.518, "highest_NQR_line_MHz": 0.14}, "S": {"Vzz_1e21_V_per_m2": 3.05, "asymmetry": 0.37, "isotope": "33S", "quadrupole_coupling_size_MHz": 5.11, "highest_NQR_line_MHz": 2.61}}}, "ground_state": {"method": "r²SCAN", "program": "dft", "energy_above_hull_meV_per_atom": 25, "magnetic_order": "none"}, "notes_on_the_results": {"notes": ["Where the asymmetry is near 1, Vzz's sign and axis say little."]}, "run_times": {"this_property": ["r²SCAN single point with electric field gradients (12 atoms, 200 k-points): 15 s on 4 vCPUs (Intel Xeon)."]}}